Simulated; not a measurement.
{"formula": "Sr2La2MgTi3O12", "space_group": "P2_1/c", "property": "Bader charges", "method": {"name": "r²SCAN, with Bader's analysis of the density", "program": "our DFT code", "known_error": "In our tests on over 100 crystals, our DFT code's and VASP's mean charges of an element differed by 0.01 e in the median, and by about 0.3 e at most, in perchlorates, where our DFT code's match a calculation with all the electrons."}, "notes": ["Sites are numbered by element in the order of the structure's list, and are given only where an element's atoms differ by 0.05 e or more.", "A Bader charge is not an oxidation state: in a salt it's usually smaller, and in an alloy it also counts how the atoms share the space.", "Our own script averages the atoms' charges, and gives any maximum of the density on a bond between two like atoms of a non-metal or metalloid to those atoms.", "The remaining notes are on the crystal's structure and ground state.", "The gap in r²SCAN is typically 20 to 30% too narrow, by our tests."], "structure": {"cell": {"a": 15.638, "b": 5.559, "c": 5.557, "beta": 89.93}, "sites": [["Sr", "4e", 0.3773, 0.0004, 0.5061], ["La", "4e", 0.1178, 0.5046, 0.0288], ["Mg", "2a", 0, 0, 0], ["Ti", "2b", 0.5, 0, 0], ["Ti", "4e", 0.2507, 0.0053, 0.0186], ["O", "4e", 0.0151, 0.6968, 0.8038], ["O", "4e", 0.1314, 0.0609, 0.9896], ["O", "4e", 0.2357, 0.7423, 0.7554], ["O", "4e", 0.2648, 0.2459, 0.7437], ["O", "4e", 0.3759, 0.5432, 0.4983], ["O", "4e", 0.4899, 0.2549, 0.7551]], "relaxed_in": "r²SCAN", "starting_structure": "a calculated one from the Materials Project"}, "values": {"mean_charges_e": {"Sr": 1.62, "La": 2.14, "Mg": 1.75, "Ti": 2.33, "O": -1.35}, "charges_of_unlike_sites_e": {"O1": -1.48, "O2": -1.36, "O3": -1.33, "O4": -1.3, "O5": -1.33, "O6": -1.33}, "mean_basin_volumes_Å3": {"Sr": 15.4, "La": 17.6, "Mg": 4.3, "Ti": 6.7, "O": 12.6}}, "ground_state": {"method": "r²SCAN", "program": "our DFT code", "energy_above_hull_meV_per_atom": 21, "magnetic_order": "none"}, "run_times": {"this_property": ["Our DFT code, r²SCAN single point with Bader charges (40 atoms, 100 k-points): 34 s on 16 vCPUs (Intel Xeon)."]}}